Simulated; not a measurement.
{"material": "amorphous La₁O₁.₂₉N₀.₁₄ on monolayer MoS₂", "family": "amorphous insulators on monolayer channels", "design": {"channel": "MoS2", "host": "La", "guest": null, "share": 0.2, "nitrogen": 0.1}, "what": "one periodic stack of amorphous La₁O₁.₂₉N₀.₁₄ and monolayer MoS₂, with two interfaces", "formula": "La40Mo12H8N6O55S24", "method": "A stack is periodic, with one perfect trigonal prismatic sheet of 12 formula units between the two faces of a film of the insulator. The film was melted and quenched alone by the learned potential PET-MAD, with every mass set to 25 u, and four hydrogens on each face, which extra anions balance (two H₂O in an oxide). Restraints kept it within 21 Å, the anions apart, and each hydrogen on an anion near its face. That potential, with D3's dispersion, laid the sheet on the film and set the stack's height. Then r²SCAN+rVV10 relaxed its atoms for up to about eight steps at Γ, and r²SCAN at one other k-point lined up the sheet and the film's middle by the potentials at their atoms. The insulator's edges are medians over 6 cells of the glass alone, which PET-MAD quenched and r²SCAN relaxed. They are from PBE0 with 1/ε∞ of exact exchange, in one snapshot of PET-MAD's zero-point and 300 K vibrations. The sheet is cut from the 2H crystal, as r²SCAN+rVV10 relaxes that. Its edges are the free sheet's in HSE06, each moved as spin–orbit coupling moves r²SCAN's. The code is our DFT code, but for the crystal, the spin–orbit shifts and the glass's ε∞, which are VASP's.", "check_against_measurements": {"summary": "This method failed its check, against 20 barriers for holes by photoemission on MoS₂ and WS₂ of one or more layers. A change of insulator was 1.31 eV off (root mean square), where 0.5 was allowed and predicting no change gives 1.28. The values were 1.0 eV off, and the worst, one each of TiO₂ and ZnO, 2.5 eV. Three changes of channel on silica were 0.95 eV off, against 0.57. Six conduction edges by internal photoemission were from 0.4 eV too low to 1.4 eV too high. These figures are from before hydrogen was tethered to the anions in the melt. The channel's gap, which the barrier for electrons subtracts, is unchecked, as are the density, the permittivity and the bonds.", "properties": {}}, "caveats": ["The barriers rest on the dipoles of the film's faces, which the potential and the assumed amount of hydrogen set, and the standard errors leave that out. The potential feels no long-range field, and nothing keeps a film unpolarised. So a stack's barriers are for the film's middle, between faces whose own can differ by 2 eV. An insulator that is grown on a sheet may meet it quite differently, and its screening of the sheet's gap isn't included.", "A stack has a gap if r²SCAN gives it over 0.3 eV at its one k-point. The others are averaged in, and the mean is unsound if they are the majority.", "By our own rule, a cell is partly crystallised if its cations' strongest Bragg peak is over half a perfect crystal's. Glassy ones have 0.15 to 0.4 of it, and some lie between.", "The hybrid's gaps of these glasses can miss those of real films by about 2 eV either way. Silica's is 9.9 eV against a measured 8.9 (Afanas'ev and Stesmans, 2000).", "The quick quench leaves defects in some films, such as molecules of water, or silicon with under four anions."], "this_stack": {"electron_barrier_ev": null, "hole_barrier_ev": null, "r2scan_gap_at_one_k_point_ev": 0.018}, "mean_of_all_stacks": {"electron_barrier_ev": null, "hole_barrier_ev": null, "percent_with_a_gap": 0.0}, "partly_crystallised": false, "strongest_bragg_peak_of_the_cations": 0.295, "closest_pair_across_without_hydrogen": {"atoms": "S–O", "angstrom": 2.77}, "hydrogens_on_no_anion": 0, "oxygens_with_two_or_more_hydrogens": 0, "quench_ps": 15.0, "structure_from_learned_potential": {"lattice_angstrom": [[11.0, 0.0, 0.0], [-5.5, 9.526, 0.0], [0.0, 0.0, 24.596]], "sites_fractional": [["Mo", 0.1566, 0.6616, 0.048], ["S", 0.8213, 0.3292, 0.9836], ["S", 0.8225, 0.3298, 0.1101], ["Mo", 0.3242, 0.9967, 0.0483], ["S", 0.9848, 0.6585, 0.9857], ["S", 0.9878, 0.6614, 0.1101], ["Mo", 0.1561, 0.1645, 0.0467], ["S", 0.8213, 0.8272, 0.9821], ["S", 0.8197, 0.8284, 0.1076], ["Mo", 0.3217, 0.4952, 0.0471], ["S", 0.9911, 0.1639, 0.9821], ["S", 0.9895, 0.1618, 0.1092], ["Mo", 0.4903, 0.8283, 0.0483], ["S", 0.1566, 0.4972, 0.9833], ["S", 0.1552, 0.4947, 0.1107], ["Mo", 0.488, 0.3294, 0.0477], ["S", 0.1567, 0.9956, 0.9852], ["S", 0.1548, 0.9967, 0.11], ["Mo", 0.6534, 0.6605, 0.0463], ["S", 0.323, 0.3294, 0.9838], ["S", 0.321, 0.3289, 0.1104], ["Mo", 0.8239, 0.9967, 0.0453], ["S", 0.4876, 0.6624, 0.9837], ["S", 0.4888, 0.6604, 0.1106], ["Mo", 0.6556, 0.1633, 0.0471], ["S", 0.3273, 0.8317, 0.9868], ["S", 0.3226, 0.8299, 0.1119], ["Mo", 0.8185, 0.4935, 0.0478], ["S", 0.4883, 0.1625, 0.9843], ["S", 0.4891, 0.1636, 0.111], ["Mo", 0.9869, 0.8277, 0.0466], ["S", 0.6528, 0.4937, 0.9843], ["S", 0.6542, 0.4967, 0.1111], ["Mo", 0.9896, 0.3293, 0.0464], ["S", 0.6544, 0.9958, 0.9835], ["S", 0.6585, 0.9968, 0.1097], ["La", 0.2123, 0.0756, 0.6039], ["La", 0.2536, 0.1938, 0.4663], ["O", 0.3997, 0.0247, 0.581], ["O", 0.4508, 0.8334, 0.75], ["La", 0.3932, 0.7915, 0.8416], ["O", 0.8257, 0.9084, 0.3594], ["O", 0.7646, 0.5166, 0.8605], ["O", 0.9299, 0.1778, 0.7427], ["O", 0.4266, 0.314, 0.3633], ["La", 0.2507, 0.073, 0.3359], ["La", 0.8982, 0.7325, 0.3575], ["O", 0.6566, 0.6079, 0.5064], ["La", 0.9499, 0.8113, 0.2179], ["La", 0.5868, 0.2007, 0.6435], ["La", 0.8978, 0.7979, 0.5162], ["O", 0.6261, 0.0448, 0.8319], ["N", 0.405, 0.2626, 0.6456], ["O", 0.4241, 0.7474, 0.3603], ["O", 0.4037, 0.5114, 0.2817], ["N", 0.0626, 0.9848, 0.2761], ["La", 0.5516, 0.1287, 0.5006], ["O", 0.5125, 0.1329, 0.7319], ["La", 0.4835, 0.4452, 0.5792], ["O", 0.6739, 0.0183, 0.3047], ["La", 0.5848, 0.0647, 0.2305], ["N", 0.6328, 0.9815, 0.6347], ["O", 0.4292, 0.2073, 0.839], ["La", 0.2558, 0.8434, 0.713], ["O", 0.4674, 0.2844, 0.5069], ["O", 0.4453, 0.7928, 0.2341], ["N", 0.0177, 0.3638, 0.3299], ["O", 0.121, 0.1727, 0.3835], ["La", 0.7733, 0.5675, 0.683], ["O", 0.6325, 0.6288, 0.3813], ["O", 0.1916, 0.0166, 0.6984], ["O", 0.2031, 0.5857, 0.8017], ["La", 0.1781, 0.9924, 0.8558], ["O", 0.788, 0.9078, 0.227], ["O", 0.6455, 0.2876, 0.2521], ["O", 0.0155, 0.646, 0.7197], ["O", 0.1527, 0.8279, 0.3635], ["La", 0.6153, 0.7673, 0.3037], ["La", 0.0306, 0.4369, 0.6907], ["La", 0.0934, 0.3315, 0.8098], ["O", 0.3541, 0.4568, 0.4545], ["La", 0.985, 0.9969, 0.7331], ["O", 0.2695, 0.6549, 0.6658], ["La", 0.7064, 0.6826, 0.8178], ["O", 0.6231, 0.4843, 0.7617], ["O", 0.16, 0.6774, 0.5402], ["O", 0.9338, 0.6632, 0.4475], ["La", 0.6134, 0.4501, 0.4374], ["O", 0.7881, 0.4709, 0.3507], ["O", 0.7156, 0.1438, 0.4214], ["N", 0.79, 0.937, 0.5103], ["O", 0.3803, 0.0628, 0.4282], ["La", 0.674, 0.0179, 0.7317], ["La", 0.9171, 0.4087, 0.4144], ["N", 0.9779, 0.3829, 0.6], ["La", 0.2022, 0.8005, 0.4573], ["O", 0.1962, 0.2608, 0.555], ["O", 0.8552, 0.2031, 0.2213], ["O", 0.576, 0.6088, 0.6528], ["O", 0.9648, 0.0174, 0.6319], ["O", 0.1317, 0.9678, 0.5023], ["O", 0.1585, 0.5579, 0.4319], ["La", 0.8796, 0.0728, 0.4309], ["O", 0.2392, 0.3884, 0.7326], ["O", 0.1711, 0.7653, 0.8893], ["O", 0.4336, 0.6419, 0.5503], ["O", 0.8849, 0.7141, 0.6036], ["La", 0.9377, 0.1031, 0.2948], ["La", 0.3851, 0.8057, 0.5872], ["La", 0.2457, 0.7448, 0.2968], ["La", 0.4233, 0.6152, 0.7239], ["O", 0.7505, 0.3647, 0.4865], ["O", 0.0337, 0.6622, 0.2561], ["O", 0.9959, 0.2767, 0.4811], ["La", 0.3597, 0.2469, 0.7375], ["O", 0.4971, 0.6603, 0.8223], ["La", 0.0152, 0.6265, 0.8164], ["La", 0.5207, 0.9928, 0.3762], ["O", 0.9141, 0.3828, 0.8165], ["O", 0.1478, 0.1444, 0.8032], ["O", 0.9583, 0.8329, 0.8145], ["La", 0.8939, 0.515, 0.5551], ["La", 0.2517, 0.4391, 0.3693], ["La", 0.5429, 0.7199, 0.4651], ["La", 0.5831, 0.4314, 0.2958], ["La", 0.8932, 0.4194, 0.2675], ["O", 0.6885, 0.4238, 0.6048], ["La", 0.9314, 0.1613, 0.572], ["La", 0.7214, 0.8301, 0.6193], ["O", 0.76, 0.6634, 0.2743], ["O", 0.7387, 0.8323, 0.7295], ["O", 0.7818, 0.36, 0.7064], ["La", 0.1915, 0.4758, 0.519], ["La", 0.6768, 0.3008, 0.7978], ["O", 0.4527, 0.8761, 0.4809], ["O", 0.246, 0.8785, 0.8004], ["O", 0.3953, 0.99, 0.2936], ["H", 0.8951, 0.206, 0.1861], ["H", 0.4316, 0.745, 0.1998], ["H", 0.7586, 0.9301, 0.1935], ["H", 0.3635, 0.5077, 0.2466], ["H", 0.44, 0.2773, 0.8651], ["H", 0.6874, 0.071, 0.8628], ["H", 0.7684, 0.5017, 0.8989], ["H", 0.1448, 0.721, 0.9243]]}, "structure_after_r2scan": {"lattice_angstrom": [[11.0, 0.0, 0.0], [-5.5, 9.526, 0.0], [0.0, 0.0, 24.596]], "sites_fractional": [["Mo", 0.1219, 0.5965, 0.0457], ["S", 0.7847, 0.2618, 0.9808], ["S", 0.7838, 0.2623, 0.1068], ["Mo", 0.2879, 0.9252, 0.0455], ["S", 0.9521, 0.5935, 0.9828], ["S", 0.9506, 0.5941, 0.1083], ["Mo", 0.1184, 0.099, 0.0451], ["S", 0.7842, 0.7606, 0.9812], ["S", 0.784, 0.7615, 0.1068], ["Mo", 0.2856, 0.4285, 0.0455], ["S", 0.9529, 0.0961, 0.9805], ["S", 0.9523, 0.0957, 0.1078], ["Mo", 0.4531, 0.7606, 0.047], ["S", 0.1195, 0.4292, 0.9818], ["S", 0.1174, 0.4272, 0.1085], ["Mo", 0.453, 0.2636, 0.0449], ["S", 0.1205, 0.9312, 0.9837], ["S", 0.121, 0.9305, 0.1069], ["Mo", 0.617, 0.5915, 0.0449], ["S", 0.2861, 0.2631, 0.9814], ["S", 0.2861, 0.2623, 0.1086], ["Mo", 0.7878, 0.9311, 0.0441], ["S", 0.4518, 0.5953, 0.9824], ["S", 0.4526, 0.5929, 0.1096], ["Mo", 0.6184, 0.0948, 0.044], ["S", 0.2921, 0.7608, 0.9839], ["S", 0.2862, 0.7606, 0.11], ["Mo", 0.7812, 0.4273, 0.0445], ["S", 0.4504, 0.0939, 0.9814], ["S", 0.4528, 0.0955, 0.108], ["Mo", 0.9511, 0.7611, 0.0446], ["S", 0.6164, 0.4271, 0.9811], ["S", 0.6179, 0.4277, 0.1088], ["Mo", 0.9513, 0.2604, 0.0443], ["S", 0.6174, 0.9262, 0.9817], ["S", 0.6223, 0.9312, 0.1081], ["La", 0.2034, 0.0962, 0.6084], ["La", 0.2785, 0.2036, 0.4686], ["O", 0.3577, 0.0025, 0.6172], ["O", 0.4623, 0.8675, 0.7486], ["La", 0.3991, 0.8276, 0.8403], ["O", 0.8424, 0.9193, 0.3612], ["O", 0.772, 0.5532, 0.8619], ["O", 0.9334, 0.2103, 0.7485], ["O", 0.4411, 0.3239, 0.3603], ["La", 0.2661, 0.086, 0.334], ["La", 0.9126, 0.7403, 0.3559], ["O", 0.6705, 0.6222, 0.502], ["La", 0.9622, 0.8244, 0.2174], ["La", 0.5784, 0.2183, 0.6445], ["La", 0.9086, 0.8157, 0.513], ["O", 0.6375, 0.0758, 0.8327], ["N", 0.4246, 0.2959, 0.6484], ["O", 0.4507, 0.7783, 0.3631], ["O", 0.4177, 0.5308, 0.2816], ["N", 0.0804, 0.0041, 0.2722], ["La", 0.5865, 0.1455, 0.4998], ["O", 0.5163, 0.157, 0.7347], ["La", 0.5016, 0.4701, 0.5751], ["O", 0.6975, 0.0419, 0.302], ["La", 0.6044, 0.0789, 0.2269], ["N", 0.6653, 0.0472, 0.6227], ["O", 0.4362, 0.2359, 0.8429], ["La", 0.2702, 0.8845, 0.7108], ["O", 0.4894, 0.2865, 0.5133], ["O", 0.46, 0.8074, 0.2317], ["N", 0.0374, 0.3809, 0.3297], ["O", 0.1381, 0.1849, 0.3843], ["La", 0.7738, 0.5862, 0.6833], ["O", 0.6428, 0.6324, 0.3761], ["O", 0.1956, 0.0568, 0.7049], ["O", 0.2114, 0.6205, 0.7988], ["La", 0.1817, 0.0221, 0.859], ["O", 0.7964, 0.9161, 0.2238], ["O", 0.6624, 0.3025, 0.2464], ["O", 0.0199, 0.6774, 0.7172], ["O", 0.1718, 0.8434, 0.3613], ["La", 0.633, 0.7847, 0.3034], ["La", 0.0435, 0.4682, 0.6912], ["La", 0.1022, 0.3679, 0.8129], ["O", 0.3791, 0.4666, 0.4554], ["La", 0.9892, 0.0298, 0.7384], ["O", 0.2775, 0.6798, 0.6668], ["La", 0.7105, 0.7124, 0.8179], ["O", 0.6235, 0.5108, 0.7632], ["O", 0.1681, 0.6897, 0.5383], ["O", 0.9512, 0.6754, 0.4451], ["La", 0.6234, 0.46, 0.435], ["O", 0.7993, 0.478, 0.3487], ["O", 0.7321, 0.1588, 0.4228], ["N", 0.8003, 0.9531, 0.5114], ["O", 0.4014, 0.0808, 0.4284], ["La", 0.6849, 0.0572, 0.7338], ["La", 0.9382, 0.427, 0.4148], ["N", 0.9976, 0.41, 0.5998], ["La", 0.2197, 0.8137, 0.455], ["O", 0.2331, 0.2897, 0.5551], ["O", 0.882, 0.216, 0.2183], ["O", 0.5825, 0.637, 0.6531], ["O", 0.9672, 0.0524, 0.6366], ["O", 0.148, 0.982, 0.5071], ["O", 0.1835, 0.5732, 0.4317], ["La", 0.8993, 0.0882, 0.4329], ["O", 0.2461, 0.4157, 0.7346], ["O", 0.1653, 0.7896, 0.8915], ["O", 0.4467, 0.6581, 0.5495], ["O", 0.8758, 0.7512, 0.6031], ["La", 0.9566, 0.1204, 0.2975], ["La", 0.3791, 0.8148, 0.586], ["La", 0.2641, 0.7579, 0.2959], ["La", 0.4305, 0.6445, 0.7251], ["O", 0.7735, 0.3818, 0.4878], ["O", 0.0477, 0.6765, 0.2566], ["O", 0.0036, 0.2912, 0.483], ["La", 0.3669, 0.2765, 0.7444], ["O", 0.5046, 0.6968, 0.8266], ["La", 0.0231, 0.662, 0.8131], ["La", 0.5409, 0.0205, 0.3717], ["O", 0.9227, 0.4176, 0.824], ["O", 0.1537, 0.1799, 0.8099], ["O", 0.9617, 0.8678, 0.8168], ["La", 0.9068, 0.5361, 0.5545], ["La", 0.2711, 0.4479, 0.37], ["La", 0.5502, 0.7364, 0.465], ["La", 0.5965, 0.4457, 0.2929], ["La", 0.9084, 0.4316, 0.2679], ["O", 0.7064, 0.448, 0.6056], ["La", 0.9091, 0.1795, 0.5765], ["La", 0.7287, 0.8547, 0.6205], ["O", 0.7728, 0.6767, 0.2716], ["O", 0.7395, 0.8666, 0.7297], ["O", 0.7859, 0.3825, 0.7108], ["La", 0.202, 0.4825, 0.5204], ["La", 0.6873, 0.333, 0.8008], ["O", 0.4612, 0.8936, 0.4881], ["O", 0.2529, 0.913, 0.8025], ["O", 0.4134, 0.0063, 0.289], ["H", 0.9365, 0.241, 0.1853], ["H", 0.4599, 0.7563, 0.1998], ["H", 0.8144, 0.9953, 0.2013], ["H", 0.3715, 0.525, 0.2477], ["H", 0.4437, 0.3089, 0.8669], ["H", 0.7066, 0.0998, 0.8609], ["H", 0.7982, 0.5387, 0.8977], ["H", 0.1146, 0.7318, 0.9221]]}, "definitions": "The barrier for holes is the channel's valence edge less the insulator's, and that for electrons is the insulator's conduction edge less the channel's. By our own rule, the glass's valence edge passes over one filled level for every 20 anions, which in oxides usually puts it 0.2 to 0.7 eV under the highest, and with nitrogen can put it further. Its conduction edge passes over up to as many empty levels that are spread over fewer than ten atoms.", "notes_on_the_results": {"why_null": "Most of this design's stacks have no gap, so charge can cross their interfaces and pin the line-up. The mean barriers are left null, as are those of each stack with no gap."}, "run_times": ["r²SCAN and HSE06 on the channel in our DFT code, 2 runs (3 to 12 atoms): 8 to 30 s each on 16 vCPUs (AMD EPYC, Intel Xeon).", "melt, quench and vibrations of the glass with PET-MAD, 6 runs (90 atoms): 1,530 to 3,086 s each on 4 vCPUs (AMD EPYC).", "r²SCAN relaxation of the glass in our DFT code, 6 runs (90 atoms): 169 to 448 s each on 16 vCPUs (AMD EPYC, Intel Xeon).", "levels of the glass in our DFT code, once with HSE06 and twice with dielectric-dependent PBE0, 6 runs (90 atoms): 265 to 980 s each on 16 vCPUs (AMD EPYC, Intel Xeon).", "melt and quench of the film with PET-MAD, 16 runs (109 atoms): 1,573 to 3,059 s each on 4 vCPUs (AMD EPYC).", "relaxation of the sheet on the film with PET-MAD and D3, 16 runs (145 atoms): 234 to 602 s each on 4 vCPUs (AMD EPYC).", "r²SCAN+rVV10 relaxation of the stack in our DFT code, 16 runs (145 atoms): 86 to 331 s each on 16 vCPUs (AMD EPYC, Intel Xeon)."]}